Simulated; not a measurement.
{"formula": "U2Rh3Si5", "space_group": "Ibam", "property": "a calculation that gave no result", "of": {"calculation": "small strains"}, "method": {"name": "small strains, for the crystal as relaxed in r²SCAN", "program": "The DFT code for the ground state"}, "notes": ["The remaining notes are on the crystal's structure and ground state.", "A partly filled 5f shell has several states in r²SCAN, and a calculation can end in one that is up to 0.1 eV per atom above the lowest, with another gap and another ranking of the magnetic orders. In our tests, r²SCAN's volumes for metals with moments on uranium ran from 4% too small to 7% too large.", "DFT can miss strong correlation in the 5f bands of uranium, so the real states at the Fermi level may be quite different.", "r²SCAN can give a metal moments that are too large, or that the real one lacks, and can choose the wrong order."], "caution": "The crystal's structure or ground state is in some doubt; see the notes after the results.", "structure": {"cell": {"a": 9.854, "b": 11.637, "c": 5.783}, "sites": [["U", "8j", 0.2286, 0.3678, 0], ["Rh", "4a", 0, 0, 0.25], ["Rh", "8j", 0.1069, 0.6415, 0], ["Si", "4b", 0.5, 0, 0.25], ["Si", "8g", 0, 0.2189, 0.25], ["Si", "8j", 0.1572, 0.1041, 0]], "relaxed_in": "r²SCAN", "starting_structure": "a calculated one from the Materials Project"}, "ground_state": {"method": "r²SCAN", "program": "dft", "energy_above_hull_meV_per_atom": 0, "magnetic_order": "antiferromagnetic"}, "notes_on_the_results": {"notes": ["A strained cell's electrons did not reach self-consistency.", "The remaining notes are on the crystal's structure and ground state.", "The crystal's relaxation began in space group C2/c with 20 atoms in the primitive cell, and ended within 0.03 Å of the higher symmetry of space group Ibam.", "The ground state's moments on uranium are the spins alone, without the orbital moments that spin–orbit coupling brings. The real moments on uranium, and their order, may be quite different, and in many such metals they vanish."]}, "run_times": {"this_calculation": ["r²SCAN relaxation in a fixed cell for the elastic constants, 3 runs (20 atoms, 10×10×10 k-mesh, spin-polarised): from 65 min (6 steps) to 2.1 h (7 steps) on 16 vCPUs, summing to 4.8 h.", "r²SCAN relaxation in a fixed cell for the elastic constants, with its SCF unconverged, 4 runs (20 atoms, 10×10×10 k-mesh, spin-polarised): 42 min to 1.7 h each on 16 vCPUs, summing to 4.3 h.", "Together these used 146 vCPU-hours."]}}